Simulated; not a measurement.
{"formula": "Ni2AuSn4", "space_group": "R-3m", "property": "electron–phonon coupling and superconductivity", "method": {"name": "Harmonic phonons and their coupling to the electrons by linear response in r²SCAN, without spin–orbit coupling, and then the isotropic Eliashberg equations, with an assumed μ* of 0.13, the conventional value (arXiv:cond-mat/9604124), which we take at the phonons' root mean square energy", "program": "dft", "known_error": "In our tests on 39 superconductors it gave 0.3 to 5.5 times the measured transition temperature, and typically 1.3 times, on 20 its λ was typically 1.5 times the value inferred from experiment, and a few metals that hardly superconduct, or don't, got transitions of up to 12 K."}, "notes": ["The mesh of phonons stands for a supercell 13 Å wide. The electrons' smearing of 0.4 eV, with which the phonons were calculated, can hide a weak charge-density wave. For the sums over the Fermi surface, the phonons and their coupling were interpolated onto a much denser mesh.", "With an eighth of the points on the mesh for the Fermi surface, λ comes out within 1%. The full mesh's density of states is within 3% of the converged one. The phonons' own mesh wasn't refined. At q = (0, 0, 1.5) and q = (0.5, 0, 0.5) in the reciprocal axes of the cell that is given, where a distortion would double the primitive cell, the phonons are merely interpolated, so an instability there could be missed.", "Spin–orbit coupling is left out, which may matter with Au.", "A transition temperature of zero means that none was found down to 0.1 K."], "values": {"electron_phonon_coupling_lambda": 0.28, "lambda_by_the_element_that_moves": {"Ni": 0.06, "Au": 0.05, "Sn": 0.17}, "three_lowest_branches_share_of_lambda_percent": 23, "most_strongly_coupled_share_of_the_zone_that_gives_half_of_lambda_percent": 39, "superconducting_temperature_K": 0.0, "superconducting_temperature_at_other_mu_star_K": {"0.10": 0, "0.16": 0}, "superconducting_temperature_anisotropic_K": 0.0, "sommerfeld_coefficient_with_phonon_enhancement_mJ_per_K2_per_mol_of_formula_units": 7.6, "states_of_both_spins_at_fermi_level_per_eV_per_atom": 0.36, "plasma_energy_eV": 5.8, "root_mean_square_fermi_speed_1e6_m_per_s": 0.84, "coupling_weighted_logarithmic_mean_phonon_energy_meV": 12, "coupling_weighted_root_mean_square_phonon_energy_meV": 15, "lambda_times_mean_square_phonon_energy_meV2": 63, "phonon_energy_below_which_half_of_lambda_lies_meV": 13, "highest_phonon_energy_meV": 26}, "structure": {"cell": {"a": 4.236, "c": 26.616}, "sites": [["Ni", "6c", 0, 0, 0.0997], ["Au", "3a", 0, 0, 0], ["Sn", "6c", 0, 0, 0.2004], ["Sn", "6c", 0, 0, 0.3894]], "relaxed_in": "r²SCAN", "starting_structure": "a calculated one from the Materials Project"}, "ground_state": {"method": "r²SCAN", "program": "dft", "energy_above_hull_meV_per_atom": 0, "magnetic_order": "none"}, "run_times": {"this_property": ["r²SCAN single point, 2 runs (7 atoms): 4 s (81 k-points) and 9 s (722 k-points) on 4 vCPUs (AMD EPYC).", "r²SCAN relaxation (7 atoms, 338 k-points, 3 steps): 8 s on 4 vCPUs (AMD EPYC).", "r²SCAN DFPT electron–phonon coupling with its ground state, Boltzmann resistivity and Eliashberg equations (7 atoms, 432 k-points, 16-point q-mesh, 3,456-point fine k- and q-mesh): 16 min on 60 vCPUs (Intel Xeon).", "Together these used 16 vCPU-hours."]}}